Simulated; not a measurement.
{"material": "amorphous Ga₇₅Mg₂₅ oxide", "family": "amorphous oxide semiconductors", "design": {"base": "Ga", "second": "Mg", "second_percent": 25, "third": null, "third_percent": 0, "fourth": null, "fourth_percent": 0}, "nominal_atomic_percent": {"Ga": 31.58, "Mg": 10.53, "O": 57.89}, "method": "The learned potential PET-MAD-S 1.6 cooled 6 melts of about 101 atoms (starting temperature 3000 to 3400 K) at 65 to 75 K/ps, with its pressure corrected to DFT's, to 45% of their starting temperature, and then to 300 K in a few ps. r²SCAN+rVV10 then relaxed each glass's atoms and volume at 0 K. Springs kept the hot anions from pairing. So fast a quench leaves more disorder than a real glass has, and the composition may really crystallise or unmix. VASP then calculated the cells in r²SCAN+rVV10 at one k-point, without spin. A cell counts as relaxed if no force is over 0.15 eV/Å. A learned potential proposes how the ions follow a strain or a field, and directions in which it slides are pinned. That can leave one cell's modulus a fifth too high. The moduli are Voigt's averages, an upper bound. Neighbours are counted within 1.32 times the cation's usual distance to its three nearest anions, and their means are over the cations. The mean bond length averages each kind of bond's median. The formation energy is from the elements' crystals and molecules, whose runs had their own cutoff and k-meshes, with no correction. The electrons' responses are plain r²SCAN's. The spectrum is of independent electrons on a finer mesh, with the empty bands raised by HSE06's shift. Tauc's line is fitted where α is 30,000 to 200,000 per cm, and no gap is given where it ends well below the cells' lowest transitions. The index is at 633 nm, from ε∞ in a finite field, with that spectrum's dispersion.", "check_against_measurements": {"summary": "Against measurements on dense films and bulk glasses of oxides and oxynitrides, this method's mean error, and its root-mean-square error in a change, were: density 1% low and 5% (45 cases); Young's modulus 18% low and 21% (29 cases); index 1% high and 3% (34 cases); dielectric constant κ 3% low and 37% (76 cases); Tauc gap 13% low and 23% (31 cases, and 1 with no value). Over amorphous materials of all sorts, they were 1% high and 2% for 50 bond lengths, and 1% high and 13% for 53 coordination numbers. No formation energy or thermal conductivity was compared.", "properties": {"density": {"bar": "met", "least_change_taken_as_resolved": "12%"}, "Young's modulus": {"bar": "missed, with an error in a change of 21% (23% among films), against a bar of 11% and 64% for predicting no change", "least_change_taken_as_resolved": "26%"}, "refractive index": {"bar": "missed, with an error in a change of 4.1% among films, against a bar of 3.5% and 19% for predicting no change", "least_change_taken_as_resolved": "7%"}, "dielectric constant κ": {"bar": "missed, with an error in a change of 37% (45% among films), against a bar of 15% and 90% for predicting no change", "least_change_taken_as_resolved": "57%"}, "mean bond length": {"bar": "missed, with an error in a change of 2.7% among films, against a bar of 2% and 22% for predicting no change", "least_change_taken_as_resolved": "4%"}, "mean coordination number": {"bar": "missed, with an error in a change of 13% (15% among films), against a bar of 10% and 69% for predicting no change", "least_change_taken_as_resolved": "17%"}}}, "density_g_per_cm3": {"mean": 4.667, "standard_error": 0.047, "cells": 6}, "youngs_modulus_gpa": {"mean": 105.381, "standard_error": 2.611, "cells": 6}, "refractive_index": {"mean": 1.829, "standard_error": 0.006, "cells": 4}, "static_dielectric_constant": {"mean": 10.137, "standard_error": 0.452, "cells": 4}, "mean_coordination": {"mean": 4.488, "standard_error": 0.04, "cells": 6}, "mean_bond_length_angstrom": {"mean": 1.921, "standard_error": 0.006, "cells": 6}, "formation_energy_ev_per_atom": {"mean": -2.199, "standard_error": 0.007, "cells": 6}, "reuss_lower_bound_on_youngs_modulus_gpa": 97.208, "neighbours": {"Ga": {"O": {"number": 4.349, "median_distance_angstrom": 1.878}}, "Mg": {"O": {"number": 4.906, "median_distance_angstrom": 2.033}}, "O": {"Ga": {"number": 2.372, "median_distance_angstrom": 1.878}, "Mg": {"number": 0.892, "median_distance_angstrom": 2.033}}}, "notes_on_the_results": {"remarks": ["HSE06's highest filled and lowest empty levels at Γ, which may be a defect's, lie 3.63, 3.78, 3.44, 3.75 eV apart in the cells. It puts the six levels on each side of the gap 1.23 eV further apart, on average, than r²SCAN does.", "No Tauc gap is given, since the fitted line ends below the cells' lowest transitions.", "The cells' own indices are 1.830, 1.827, 1.816, 1.843, and those cells' mean density is 4.645 g/cm³."]}, "run_times": ["melt and quench on the learned potential PET-MAD-S 1.6 (with VASP's single points, to correct its pressure), 6 runs (100 to 102 atoms): 1,532 to 4,631 s each on 16 vCPUs (AMD EPYC, Intel Xeon).", "r²SCAN+rVV10 relaxation in VASP, 6 runs (100 to 102 atoms): 476 to 1,384 s each on 16 vCPUs (AMD EPYC, Intel Xeon).", "r²SCAN response to a field in VASP, 4 runs (100 to 102 atoms): 1,051 to 2,245 s each on 16 vCPUs (AMD EPYC, Intel Xeon).", "r²SCAN+rVV10 force constants in VASP, 4 runs (100 to 102 atoms): 1,199 to 1,836 s each on 16 vCPUs (AMD EPYC, Intel Xeon).", "r²SCAN+rVV10 elastic constants in VASP, 6 runs (100 to 102 atoms): 1,462 to 4,008 s each on 16 vCPUs (AMD EPYC, Intel Xeon).", "HSE06 levels in VASP, 4 runs (100 to 102 atoms): 280 to 324 s each on 16 vCPUs (AMD EPYC, Intel Xeon).", "r²SCAN optical spectrum in VASP, 4 runs (100 to 102 atoms): 1,299 to 2,765 s each on 16 vCPUs (AMD EPYC, Intel Xeon)."]}